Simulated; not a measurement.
{"formula": "NbPt2", "space_group": "Immm", "property": "surface energy and work function", "of": {"face": "(0 1 1)", "termination": "Pt, with Nb at 1.21 Å beneath it as cut"}, "method": {"name": "r²SCAN on a slab", "program": "dft", "known_error": "In our r²SCAN tests, work functions were 0.2 eV too low on average and up to 0.7 (37 faces of 16 crystals), and five elements' mean surface energies within 21% of measurement; compounds' are untested."}, "notes": ["The surface stress is rough: in our test on one face of a metal, it went from 0.8 to 1.9 N/m with the mesh and the thickness.", "The slab is bare and stoichiometric. A learned potential (PET-OMat) chose its cut and starting positions, from which r²SCAN relaxed it. A reconstruction may have been missed, and no other thickness was tried.", "The values leave out spin–orbit coupling."], "caution": "The crystal's structure or ground state is in some doubt; see the notes after the results.", "values": {"surface_energy_J_per_m2": 2.69, "work_function_eV": 5.22, "tensile_surface_stress_averaged_over_directions_N_per_m": 3.4, "outer_atoms_move_out_from_slab_middle_A": {"Pt": -0.05}}, "structure": {"cell": {"a": 2.808, "b": 3.969, "c": 8.519}, "sites": [["Nb", "2a", 0, 0, 0], ["Pt", "4i", 0, 0, 0.3356]], "relaxed_in": "r²SCAN", "starting_structure": "a measured one from the Crystallography Open Database", "slab": {"atoms": 12, "thickness_A": 14.4, "surface_cell": {"a": 2.81, "b": 4.9, "gamma": 73.4}}}, "ground_state": {"method": "r²SCAN", "program": "dft", "energy_above_hull_meV_per_atom": 0, "magnetic_order": "none"}, "notes_on_the_results": {"notes": ["The cut breaks 30.3 Nb–Pt (2.81 Å) and 22.7 Pt–Pt (2.80 to 2.83 Å) bonds per nm², for the two new faces together.", "The remaining notes are on the crystal's structure and ground state.", "Learned potentials relaxed some other structures of this formula and put them higher, and DFT didn't calculate them, so one may still be lower."]}, "run_times": {"this_property": ["The learned potential PET-OMat, first guess at the structure, which DFT may not use (3 atoms): 16 s on 4 vCPUs (AMD EPYC).", "The learned potential PET-OMat, screening and relaxations of candidate slabs, 3 runs (at most 112 atoms): from 16 s (1 face) to 88 s (13 faces) on 16 vCPUs, summing to 2.2 min.", "r²SCAN relaxation in a fixed cell, 3 runs (cell with vacuum): from 31 s (12 atoms, 104 k-points, 3 steps) to 6.1 min (21 atoms, 64 k-points, 18 steps) on 16 vCPUs, summing to 7.5 min.", "r²SCAN single point, 3 runs (cell with vacuum): from 38 s (12 atoms, 240 k-points) to 72 s (21 atoms, 144 k-points) on 16 vCPUs, summing to 2.7 min.", "r²SCAN single point, 3 runs (3 atoms): from 35 s (4,176 k-points) to 79 s (4,560 k-points) on 4 vCPUs (AMD EPYC), summing to 2.8 min.", "Together these used 3.5 vCPU-hours.", "These runs were for 3 cuts of its faces together."]}}